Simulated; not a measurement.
{"formula": "ZrNi3Si2", "space_group": "P6/mmm", "property": "magnetic ground state among collinear orders", "method": {"name": "r²SCAN", "program": "dft", "known_error": "On metals of V to Ni other than oxides and halides in our tests, it told rightly whether a magnet has a net moment or is an antiferromagnet in 82 of 96, made strong magnets' net moments 14% too large on average, and gave moments to 13 of 22 that have no magnetic order. Its competing phases and elements may have used any of our builds. Put on one zero, their energies agreed within 0.13 meV per atom in nine of ten, but about one magnetic run in fifty ended in another state."}, "notes": ["The moments are spins alone, and a site's is that within a sphere whose radius is about 0.4 of its atom's shortest bond.", "The polarisation is averaged over about 0.1 eV.", "Moments that are too large can reverse the polarisation's sign, as they do in iron.", "In our tests r²SCAN made most magnetic metals' net moments too large, a few by over half. A weak moment can be several times too large, and even a large one may not be real."], "caution": "Some of these results are doubtful; see the notes after them.", "structure": {"cell": {"a": 4.969, "c": 3.617}, "sites": [["Zr", "1a", 0, 0, 0], ["Ni", "3g", 0.5, 0, 0.5], ["Si", "2c", "1/3", "2/3", 0]], "relaxed_in": "r²SCAN", "starting_structure": "a calculated one from the Alexandria database"}, "values": {"magnetic_order": "ferromagnetic", "kind_of_order_is_decided_in_this_method": true, "net_moment_μB_per_formula_unit": 1.67, "magnetisation_T": 0.25, "site_moments_μB": {"Zr": 0.34, "Ni": 0.39}, "spin_polarisation_at_fermi_level_percent": 5, "list_of_orders": [{"order": "parallel spins", "energy_meV_per_magnetic_atom": 0}, {"order": "spins opposed in all of the Ni–Ni pairs at 4.31 Å (0.1 μB on Zr and 0.3 μB on only 2/3 of the Ni)", "energy_meV_per_magnetic_atom": 20}, {"order": "no moments", "energy_meV_per_magnetic_atom": 31}]}, "ground_state": {"method": "r²SCAN", "program": "dft", "energy_above_hull_meV_per_atom": 76}, "notes_on_the_results": {"notes": ["By their coarse meshes of k-points, the list's energies can be several meV off.", "The crystal lies 76 meV per atom above another structure of this formula, one from Alexandria in space group C2/m.", "This is the lowest state found from 11 collinear starts. The list's distances and energies, per Zr or Ni atom, are from rougher runs with fewer k-points, on the structure relaxed from parallel spins. With the two compared states relaxed and with the full k-points, the best other state lies 22 meV per Zr or Ni atom higher."]}}